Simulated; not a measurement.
{"formula": "Sc6MgSn", "space_group": "P4/mmm", "property": "relaxed structure and formation energy", "method": {"name": "r²SCAN", "program": "dft", "known_error": "On alloys and other crystals with few anions or none in our tests, it missed measured formation enthalpies by 0.05 eV per atom and volumes by 1.5% on average. Its competing phases and elements may have used any of our builds. Put on one zero, their energies agreed within 0.13 meV per atom in nine of ten, but about one magnetic run in fifty ended in another state."}, "notes": ["A learned potential took the relaxation's first steps, and DFT finished it. No distortion of lower symmetry was looked for, except any that an order of spins or orbitals brings, so the crystal may be unstable against one.", "The values with spin–orbit coupling rest on a further run, with no atom moved and the spins started along c. All the others leave it out.", "The hull is built from a list of measured and predicted phases of these elements, in the same method. Most of those were relaxed by a learned potential and then loosely by DFT, which in a few left the potential's cell as it was.", "In our tests the cohesive energies of 22 transition metals missed by 0.4 eV per atom on average, and a compound carries its elements' errors in proportion.", "The states at the Fermi level are averaged over about 0.1 eV.", "A label such as Sc1 counts that element's sites, in the structure's order.", "The formation energy is relative to hcp Sc (ferromagnetic in r²SCAN, unlike the real metal; the moments lower that metal by about 40 meV per Sc atom), hcp Mg and grey Sn.", "Our list of phases has no other structure of this formula, so none was compared.", "r²SCAN puts grey tin, the reference for Sn, about 0.1 eV per atom too far below white tin, the metal (against the real difference in Mehl et al., arXiv:2010.07168). So a metal's formation energy can be about 0.1 eV too high for each Sn atom, as our fit to measured intermetallics also finds, with a wide scatter. That changes its energy above the hull only where elemental Sn is a competing phase.", "r²SCAN can give a metal moments that are too large, or that the real one lacks, and can choose the wrong order."], "structure": {"cell": {"a": 4.531, "c": 9.208}, "sites": [["Sc", "1a", 0, 0, 0], ["Sc", "1b", 0, 0, 0.5], ["Sc", "4i", 0, 0.5, 0.2554], ["Mg", "1c", 0.5, 0.5, 0], ["Sn", "1d", 0.5, 0.5, 0.5]], "relaxed_in": "r²SCAN", "before_relaxation": {"source": "a calculated one from the Alexandria database", "space_group": "P4/mmm", "cell": {"a": 4.527, "c": 9.128}, "sites": [["Sc", "1a", 0, 0, 0], ["Sc", "1b", 0, 0, 0.5], ["Sc", "4i", 0, 0.5, 0.2548], ["Mg", "1c", 0.5, 0.5, 0], ["Sn", "1d", 0.5, 0.5, 0.5]]}}, "values": {"formation_energy_eV_per_atom": -0.231, "energy_above_hull_meV_per_atom": 34, "cohesive_energy_eV_per_atom": 3.87, "band_gap_eV": 0.0, "states_at_fermi_level_per_eV_per_atom": 0.75, "unenhanced_sommerfeld_coefficient_mJ_per_K2_per_mol_of_atoms": 1.76, "density_g_per_cm3": 3.63, "volume_Å3_per_atom": 23.63, "magnetic_order": "ferromagnetic", "kind_of_order_is_decided_in_this_method": true, "net_moment_μB_per_formula_unit": 4.29, "formation_energy_with_spin_orbit_eV_per_atom": -0.231, "band_gap_with_spin_orbit_eV": 0.0, "states_at_fermi_level_with_spin_orbit_per_eV_per_atom": 0.73, "dimensions_of_bonding": 3, "is_polar": false, "nearest_neighbours_Å": {"Sc–Sc": 3.19, "Sc–Sn": 3.19, "Sc–Mg": 3.2}, "neighbours": {"Sc1": "4 Mg at 3.20 Å and 8 Sc at 3.27 Å [cuboctahedron]", "Sc2": "8 Sc at 3.19 Å and 4 Sn at 3.20 Å [cuboctahedron]", "Sc3": "8 Sc (2 at 3.19, 4 at 3.20 and 2 at 3.27 Å), 2 Sn at 3.19 Å and 2 Mg at 3.27 Å [cuboctahedron]", "Mg": "12 Sc (4 at 3.20 and 8 at 3.27 Å) [cuboctahedron]", "Sn": "12 Sc (8 at 3.19 and 4 at 3.20 Å) [cuboctahedron]"}, "lowest_mixture_of_other_formulas": [{"formula": "Sc3Sn", "space_group": "P6_3/mmc", "share_of_atoms": 0.5, "formation_energy_eV_per_atom": -0.509, "structure_is_from": "the Materials Project"}, {"formula": "Sc4Mg3", "space_group": "I4/mmm", "share_of_atoms": 0.292, "formation_energy_eV_per_atom": -0.036, "structure_is_from": "Alexandria"}, {"formula": "Sc", "share_of_atoms": 0.208}], "energy_above_that_mixture_meV_per_atom": 34}, "run_times": {"relaxation_and_ground_state": ["The learned potential PET-MAD, first guess at the structure, which DFT may not use (8 atoms): 12 s on 4 vCPUs (Intel Xeon).", "r²SCAN single point, 12 runs (8 atoms): from 8 s (75 k-points, spin-polarised) to 31 s (216 k-points, spin-polarised, light settings) on 4 vCPUs (AMD EPYC), summing to 3.5 min.", "r²SCAN single point, 5 runs (16 atoms, spin-polarised, light settings): from 21 s (108 k-points) to 48 s (147 k-points) on 16 vCPUs (AMD EPYC), summing to 2.5 min.", "r²SCAN relaxation, 2 runs (8 atoms, 192 k-points, spin-polarised): 11 s (4 steps) and 13 s (2 steps) on 16 vCPUs (AMD EPYC).", "r²SCAN single point with band energies (8 atoms, 486 k-points, bands at 121 k-points, spin-polarised): 15 s on 16 vCPUs (AMD EPYC).", "r²SCAN single point with density of states (8 atoms, 128 k-points, 1,024-point k-mesh for the density of states, spin-polarised): 11 s on 16 vCPUs (AMD EPYC).", "r²SCAN+SOC single point with density of states (8 atoms, 128 k-points, 1,024-point k-mesh for the density of states): 26 s on 16 vCPUs (AMD EPYC).", "Together these used 75 vCPU-minutes."]}}